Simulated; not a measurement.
{"formula": "C5H11Cl2O3V", "space_group": "P-1", "property": "band gap", "method": {"name": "HSE06, without phonons or spin–orbit coupling, but for the values that name the coupling", "program": "dft", "known_error": ""}, "notes": ["Coordinates of k are in the reciprocal axes of the conventional cell."], "structure": {"cell": {"a": 7.136, "b": 7.189, "c": 9.265, "alpha": 102.52, "beta": 96.58, "gamma": 109.13}, "sites": [["V", "2i", 0.1065, 0.2598, 0.1441], ["H", "2i", 0.1145, 0.7217, 0.4931], ["H", "2i", 0.1124, 0.0444, 0.6607], ["H", "2i", 0.145, 0.4726, 0.6789], ["H", "2i", 0.2559, 0.9433, 0.444], ["H", "2i", 0.2489, 0.4724, 0.8635], ["H", "2i", 0.3826, 0.8176, 0.539], ["H", "2i", 0.3931, 0.8409, 0.9457], ["H", "2i", 0.437, 0.7852, 0.7591], ["H", "2i", 0.4238, 0.267, 0.8547], ["H", "2i", 0.4562, 0.2828, 0.6706], ["H", "2i", 0.4337, 0.8609, 0.2414], ["C", "2i", 0.1816, 0.5535, 0.7993], ["C", "2i", 0.2493, 0.8606, 0.5303], ["C", "2i", 0.2416, 0.9963, 0.6776], ["C", "2i", 0.3204, 0.7739, 0.8267], ["C", "2i", 0.4333, 0.1818, 0.7449], ["O", "2i", 0.0038, 0.4528, 0.1564], ["O", "2i", 0.1915, 0.8796, 0.7881], ["O", "2i", 0.3019, 0.3528, 0.0808], ["Cl", "2i", 0.1041, 0.9157, 0.1103], ["Cl", "2i", 0.2519, 0.3232, 0.3868]], "relaxed_in": "r²SCAN+rVV10", "starting_structure": "a measured one from the Crystallography Open Database"}, "values": {"band_gap_eV": 3.41, "gap_type": "indirect, but nearly direct", "valence_top_at": "zone-boundary point k = (0.5, −0.5, 0)", "conduction_bottom_at": "zone-boundary point k = (0.5, −0.5, 0.5)", "least_direct_gap_eV": 3.44, "least_direct_gap_at": "zone-boundary point k = (0.5, −0.5, 0.5)", "band_gap_with_spin_orbit_eV": 3.41}, "ground_state": {"method": "r²SCAN+rVV10", "program": "dft", "energy_above_hull_meV_per_atom": 148, "band_gap_eV": 2.19, "magnetic_order": "none"}, "notes_on_the_results": {"notes": ["Spin–orbit coupling doesn't change the gap in r²SCAN on this structure, and so is taken not to change HSE06's.", "The remaining notes are on the crystal's structure and ground state.", "Its volume ends 6% smaller than in the measured structure from which it began. The calculation leaves out thermal and zero-point expansion."]}, "run_times": {"this_property": ["HSE06 single point with band energies (44 atoms, 24 k-points, bands at 5 k-points): 27 s on 32 vCPUs (AMD EPYC).", "r²SCAN single point, 2 runs (44 atoms): 6 s (24 k-points) and 19 s (100 k-points) on 16 vCPUs (AMD EPYC).", "r²SCAN single point with band energies, 2 runs (44 atoms, 24 k-points): 10 s (bands at 30 k-points) and 19 s (bands at 91 k-points) on 16 vCPUs (AMD EPYC).", "r²SCAN+SOC single point with band energies (44 atoms, 24 k-points, with a search for the band edges over many further k-points): 20 s on 16 vCPUs (AMD EPYC).", "Together these used 34 vCPU-minutes.", "Of these, the runs added for a study of the band edges with spin–orbit coupling (methods run: r²SCAN, r²SCAN+SOC) used 20 vCPU-minutes.", "A calculation may also rest on runs that weren't added for it."]}}